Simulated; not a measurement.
{"formula": "MnNbO4", "space_group": "C2/m", "property": "orbital make-up of the electronic states", "method": {"name": "r²SCAN+U (U = 1.7 eV on Mn), with Löwdin's projections of the states", "program": "our DFT code", "known_error": "In our tests on eleven compounds of Cr to Ni, VASP's U, which acts on other orbitals than our DFT code's, gave the d states 1 to 9 points more of the valence edge, in one made the lowest empty state another band's, and moved the d states' centre up by up to 0.4 eV and the anion's p down by up to 0.6 in the five where those were compared, while another choice of orbitals often changes a share by 10 to 60% of itself."}, "notes": ["Our DFT code projects the states on free atoms' orbitals, made orthogonal by Löwdin's method, and our own script averages over energy, so counts and shares are approximate.", "A shell's centre is the mean energy of the middle 80% of its filled states, over all its element's atoms, and its marks are the means around their 10% and 90% points. Its count includes its share of the bonds, so a formally empty shell has one too.", "What a shell has below the lowest energy that is counted, as in the 2s bands of N, O and F, is left out, so its count can be short.", "Energies are from the valence-band top, and states are counted down to −12 eV. A shell may have gaps between its marks, so its centre is a mean and needn't be a level. Weight in a distant band can pull a mark far out, and the centre too.", "The U lowers the filled states of the shell that it acts on and raises the empty ones, so these figures depend on its size.", "The shares of the highest filled and the lowest empty state are means over any states that are degenerate with them. Those within 0.3 eV can differ, since a flatter band nearby can outweigh that state.", "The rest of the states lies in shells that aren't named, such as most elements' outer s, or in no orbital, as between the atoms. Most metals' empty p shells aren't projected on, so their neighbours' counts and shares take in part of that weight.", "The remaining notes are on the crystal's structure and ground state.", "In our tests on oxides, the gap in r²SCAN with a U missed measured ones by 0.5 eV on average, and was about as often too wide as too narrow.", "r²SCAN+U can choose the wrong magnetic order, or give one to a crystal that really has none."], "caution": "The crystal's structure or ground state is in some doubt; see the notes after the results.", "structure": {"cell": {"a": 12.058, "b": 3.858, "c": 6.93, "beta": 106.65}, "sites": [["Mn", "4i", 0.2007, 0, 0.3075], ["Nb", "4i", 0.105, 0, 0.7319], ["O", "4i", 0.0584, 0, 0.3711], ["O", "4i", 0.1314, 0, 0.9955], ["O", "4i", 0.266, 0, 0.6647], ["O", "4i", 0.36, 0, 0.2982]], "relaxed_in": "r²SCAN+U (U = 1.7 eV on Mn)", "starting_structure": "a calculated one from the Alexandria database"}, "values": {"filled_shells": {"Mn 3d": {"electrons_per_atom": 4.9, "centre_eV": -3.84, "lower_mark_eV": -6.1, "upper_mark_eV": -1.2}, "Nb 4d": {"electrons_per_atom": 2.5, "centre_eV": -4.64, "lower_mark_eV": -6.3, "upper_mark_eV": -2.5}, "O 2p": {"electrons_per_atom": 4.9, "centre_eV": -3.56, "lower_mark_eV": -6.0, "upper_mark_eV": -1.7}}, "shares_within_0.3_eV_of_the_valence_band_top_percent": {"O 2p": 52, "Mn 3d": 40, "Nb 4d": 4, "the rest": 5}, "shares_within_0.3_eV_of_the_conduction_band_bottom_percent": {"Mn 3d": 60, "O 2p": 25, "Nb 4d": 5, "the rest": 10}, "shares_of_the_highest_filled_state_percent": {"O 2p": 54, "Mn 3d": 39, "Nb 4d": 3, "the rest": 4}, "shares_of_the_lowest_empty_state_percent": {"Mn 3d": 62, "O 2p": 21, "Nb 4d": 5, "the rest": 11}}, "ground_state": {"method": "r²SCAN+U", "program": "our DFT code", "energy_above_hull_meV_per_atom": 27, "magnetic_order": "antiferromagnetic"}, "notes_on_the_results": {"notes": ["The remaining notes are on the crystal's structure and ground state.", "Another structure of this formula, one built by analogy in space group Cmmm, lies 7 meV per atom below the crystal.", "The electrons with a U may settle in several states, and this is the lowest that a search found in this cell."]}, "run_times": {"this_property": ["Our DFT code, r²SCAN+U single point with density of states (24 atoms, 8×8×8 k-mesh, 15×15×15 k-mesh for the density of states, spin-polarised): 7.9 min on 16 vCPUs (AMD EPYC)."]}}